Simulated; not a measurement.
{"formula": "Cs3CePa3Se8", "space_group": "R-3m", "property": "electric field gradients and quadrupole couplings", "method": {"name": "r²SCAN+rVV10", "program": "dft", "known_error": "In our tests on 74 crystals, none a known magnet or with a U, 83 quadrupole couplings lay typically 10% from the measured ones, but small ones can be far off, and in four salts with nearly degenerate d orbitals Fe's Mössbauer splittings were mostly 1.6 to 3 times too large."}, "notes": ["The gradients are for atoms at rest. Vzz is the tensor's principal value of largest size. A coupling is the size of eQVzz/h, for the isotope's tabulated quadrupole moment Q (Stone, IAEA, INDC(NDS)-0833, 2021). A site's number counts its element's sites in the structure's order.", "Spin–orbit coupling is left out, which can move the gradients at and beside Ce and Pa. In our tests it moved some heavy elements' by next to nothing, and Bi's in Bi₂Se₃ by over half.", "The gradients are those of the magnetic state, whose order, uneven filling of the orbitals or slight distortion can give a site a gradient or an asymmetry that the structure's symmetry forbids. Where it makes a site's atoms differ, the largest is given. An NQR line leaves out the hyperfine field of that order, which would split it.", "The remaining notes are on the crystal's structure and ground state.", "Few compounds of Pa have been made, so a missing competing phase is likelier than usual.", "r²SCAN leaves the 4f electron of trivalent Ce at the Fermi level, which can make an insulator a metal. A partly filled 4f shell has several states in r²SCAN, and a calculation can end in one that is up to 0.1 eV per atom above the lowest.", "A partly filled 5f shell has several states in r²SCAN, and a calculation can end in one that is up to 0.1 eV per atom above the lowest, with another gap and another ranking of the magnetic orders.", "r²SCAN puts the filled 5f levels of protactinium too high and the empty ones too low, which can close a gap, and then makes its magnetic order unreliable.", "r²SCAN+rVV10 can give a metal moments that are too large, or that the real one lacks, and can choose the wrong order."], "caution": "Some of these results are doubtful; see the notes after them.", "values": {"sites": {"Cs": {"Vzz_1e21_V_per_m2": -11.4, "asymmetry": 0.57, "Vzz_axis": "along c", "isotope": "133Cs", "quadrupole_coupling_size_MHz": 0.945, "highest_NQR_line_MHz": 0.196}, "Ce": {"Vzz_1e21_V_per_m2": null}, "Pa": {"Vzz_1e21_V_per_m2": null}, "Se1": {"Vzz_1e21_V_per_m2": -0.9, "asymmetry": 0.0}, "Se2": {"Vzz_1e21_V_per_m2": -1.2, "asymmetry": 0.21}}}, "structure": {"cell": {"a": 8.468, "c": 25.444}, "sites": [["Cs", "9d", 0.5, 0, 0.5], ["Ce", "3a", 0, 0, 0], ["Pa", "9e", 0.5, 0, 0], ["Se", "6c", 0, 0, 0.2694], ["Se", "18h", 0.1628, 0.8372, 0.6032]], "relaxed_in": "r²SCAN+rVV10", "starting_structure": "a calculated one from the Alexandria database"}, "ground_state": {"method": "r²SCAN+rVV10", "program": "dft", "energy_above_hull_meV_per_atom": 39, "magnetic_order": "ferromagnetic", "kind_of_order_is_decided_in_this_method": false}, "notes_on_the_results": {"notes": ["In 10²¹ V/m², Vzz comes out as +3.11 (asymmetry 0.00) at Ce and −10.7 (asymmetry 0.53) at Pa. That isn't given as a value, since the f shell may be partly filled, and this calculation can't be relied on for which of its orbitals are filled.", "At Se1 and Se2, a coarser mesh of k-points may change the gradient by up to a quarter, or by 0.04 × 10²¹ V/m² where it is small.", "The remaining notes are on the crystal's structure and ground state.", "The ground state's moments on protactinium are the spins alone, without the orbital moments that spin–orbit coupling brings. The real moments on protactinium, and their order, may be quite different, or they may vanish.", "The magnetic order is undecided, since the lowest states are too close to rank with confidence.", "The magnetic order is in doubt, since the runs that ranked the orders may have filled the orbitals differently.", "Spin–orbit coupling takes the ground state's density of states at the Fermi level from 0.51 to 0.69 per eV per atom. So large a change may come from a sharp peak, and is then unreliable."]}, "run_times": {"this_property": ["r²SCAN+rVV10 single point with electric field gradients, 2 runs (15 atoms, spin-polarised): 3.9 min (196 k-points) and 31 min (432 k-points) on 16 vCPUs (Intel Xeon)."]}}